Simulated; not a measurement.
{"formula": "BaAg2AlF8", "space_group": "P-1", "property": "relaxed structure and formation energy", "method": {"name": "r²SCAN", "program": "dft", "known_error": "On oxides and halides in our tests, it missed measured formation enthalpies by 0.07 eV per atom and volumes by 1% on average. Its competing phases and elements may have used any of our builds. Put on one zero, their energies agreed within 0.13 meV per atom in nine of ten, but about one magnetic run in fifty ended in another state."}, "notes": ["The hull is built from a list of measured and predicted phases of these elements, in the same method. Most of those were relaxed by a learned potential and then loosely by DFT, which in a few left the potential's cell as it was.", "In our tests the cohesive energies of 22 transition metals missed by 0.4 eV per atom on average, and a compound carries its elements' errors in proportion.", "A label such as F1 counts that element's sites, in the structure's order.", "The formation energy is relative to fcc Ag, bcc Ba, fcc Al and F₂ molecules.", "Our list of phases has no other structure of this formula, so none was compared.", "r²SCAN can choose the wrong magnetic order, or give one to a crystal that really has none."], "caution": "Some of these results are doubtful; see the notes after them.", "structure": {"cell": {"a": 5.182, "b": 4.951, "c": 6.883, "alpha": 67.01, "beta": 85.43, "gamma": 82.66}, "sites": [["Ag", "2i", 0.4694, 0.4075, 0.2859], ["Ba", "1a", 0, 0, 0], ["Al", "1b", 0, 0, 0.5], ["F", "2i", 0.0137, 0.6785, 0.7491], ["F", "2i", 0.2252, 0.7964, 0.3793], ["F", "2i", 0.2648, 0.1222, 0.5876], ["F", "2i", 0.4591, 0.2509, 1.0147]], "relaxed_in": "r²SCAN", "before_relaxation": {"source": "a calculated one from the Alexandria database", "space_group": "P-1", "cell": {"a": 4.821, "b": 5.405, "c": 7.315, "alpha": 81.93, "beta": 86.48, "gamma": 88.87}, "sites": [["Ag", "2i", 0.4435, 0.4702, 0.2662], ["Ba", "1a", 0, 0, 0], ["Al", "1b", 0, 0, 0.5], ["F", "2i", 0.1223, 0.7824, 0.6981], ["F", "2i", 0.18, 0.8254, 0.3296], ["F", "2i", 0.2959, 0.2068, 0.5051], ["F", "2i", 0.4579, 0.2666, 0.9867]]}}, "values": {"formation_energy_eV_per_atom": -2.833, "energy_above_hull_meV_per_atom": 70, "cohesive_energy_eV_per_atom": 4.37, "band_gap_eV": 0.3, "gap_is_direct": false, "least_direct_gap_eV": 0.39, "density_g_per_cm3": 5.48, "volume_Å3_per_atom": 13.43, "magnetic_order": "ferromagnetic", "kind_of_order_is_decided_in_this_method": false, "net_moment_μB_per_formula_unit": 1.0, "dimensions_of_bonding": 3, "is_polar": false, "nearest_neighbours_Å": {"Al–F": 1.8, "Ag–F": 2.14, "Ba–F": 2.71}, "neighbours": {"Ag": "8 F at 2.14 to 2.68 Å", "Ba": "12 F at 2.71 to 3.13 Å [distorted BaF₁₂ icosahedron]", "Al": "6 F (2 at 1.80, 2 at 1.81 and 2 at 1.83 Å) [AlF₆ octahedron]", "F1": "1 Al at 1.83 Å, 2 Ag at 2.64 and 2.66 Å and 2 Ba at 2.76 and 3.13 Å", "F2": "1 Al at 1.81 Å, 2 Ag at 2.44 and 2.68 Å and 1 Ba at 2.71 Å", "F3": "1 Al at 1.80 Å, 2 Ag at 2.27 and 2.65 Å and 1 Ba at 2.92 Å", "F4": "2 Ag at 2.14 and 2.29 Å (112° apart) and 2 Ba at 2.85 and 2.93 Å"}, "shortest_distances_of_other_pairs_Å": {"Ag–Al": 3.24, "Ba–Al": 3.44, "Ag–Ag": 3.46, "Ag–Ba": 3.58}, "lowest_mixture_of_other_formulas": [{"formula": "Ba3Al2F12", "space_group": "Pnnm", "share_of_atoms": 0.472, "formation_energy_eV_per_atom": -4.107, "structure_is_from": "the Materials Project"}, {"formula": "Ag2AlF5", "space_group": "Immm", "share_of_atoms": 0.222, "formation_energy_eV_per_atom": -2.545, "structure_is_from": "Alexandria"}, {"formula": "AgF2", "space_group": "Pbca", "share_of_atoms": 0.208, "formation_energy_eV_per_atom": -1.328, "structure_is_from": "the Materials Project"}, {"formula": "Ag3F4", "space_group": "I-42d", "share_of_atoms": 0.097, "formation_energy_eV_per_atom": -1.241, "structure_is_by_analogy": true}], "energy_above_that_mixture_meV_per_atom": 70}, "notes_on_the_results": {"notes": ["DFT reaches this structure both by itself and after a learned potential has taken the relaxation's first steps. No distortion of lower symmetry was looked for, except any that an order of spins or orbitals brings, so the crystal may be unstable against one.", "The crystal's relaxation moved far from the starting structure.", "Through its 8 F, Ag shares faces with 2 Ba and 1 Al, edges with 3 Ag, 2 Ba and 1 Al, and corners with 2 Ag, 2 Ba and 1 Al. Through its 12 F, Ba shares faces with 4 Ag and 2 Al, edges with 4 Ag and 4 Ba, and corners with 4 Ag and 2 Al. Through its 6 F, Al shares faces with 2 Ag and 2 Ba, edges with 2 Ag, and corners with 2 Ag and 2 Ba.", "The magnetic order is undecided, since the lowest states are too close to rank with confidence.", "The band gap is indirect, from a point near k = (0.43, 0.05, −0.18) to the zone-boundary point k = (0.5, 0.5, 0). Both edges of the gap belong to the minority spin. The least direct gap within one spin lies at a point near k = (0.4, 0.23, −0.09). Here k is in the reciprocal axes of the conventional cell.", "In r²SCAN, a gap as narrow as this crystal's is often half the real one, or less."]}, "run_times": {"relaxation_and_ground_state": ["The learned potential PET-MAD, first guess at the structure, which DFT may not use (12 atoms): 20 s on 4 vCPUs (AMD EPYC).", "r²SCAN single point, 3 runs (12 atoms): from 12 s (60 k-points, spin-polarised) to 14 s (72 k-points, spin-polarised) on 4 vCPUs (AMD EPYC), summing to 38 s.", "r²SCAN single point, 39 runs (spin-polarised): from 9 s (12 atoms, 120 k-points, light settings) to 82 s (48 atoms, 90 k-points) on 16 vCPUs, summing to 11 min.", "r²SCAN relaxation, 3 runs (12 atoms, spin-polarised): from 9 s (72 k-points, 2 steps) to 23 s (120 k-points, 9 steps) on 16 vCPUs (AMD EPYC), summing to 51 s.", "r²SCAN single point with band energies, 2 runs (12 atoms, 360 k-points, spin-polarised): 19 s (bands at 52 k-points) and 37 s (bands at 436 k-points) on 16 vCPUs (AMD EPYC).", "Together these used 3.5 vCPU-hours."]}}